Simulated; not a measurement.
{"formula": "Fe2RhSe4", "space_group": "C2/m", "property": "Bader charges", "method": {"name": "r²SCAN+rVV10, with Bader's analysis of the density", "program": "our DFT code", "known_error": "In our tests on over 100 crystals, our DFT code's and VASP's mean charges of an element differed by 0.01 e in the median, and by about 0.3 e at most, in perchlorates, where our DFT code's match a calculation with all the electrons."}, "notes": ["Sites are numbered by element in the order of the structure's list, and are given only where an element's atoms differ by 0.05 e or more.", "A Bader charge is not an oxidation state: in a salt it's usually smaller, and in an alloy it also counts how the atoms share the space.", "Our own script averages the atoms' charges, and gives any maximum of the density on a bond between two like atoms of a non-metal or metalloid to those atoms.", "Electrons between the atoms, as in an electride, count as an atom's unless the density has a maximum there.", "The remaining notes are on the crystal's structure and ground state.", "Without a U, r²SCAN+rVV10 can turn an insulating sulfide or selenide with moments into a metal, as r²SCAN did GaV₄S₈ in our tests, though most such metals had no gap in HSE06 either.", "r²SCAN+rVV10 can give a metal moments that are too large, or that the real one lacks, and can choose the wrong order."], "caution": "The crystal's structure or ground state is in some doubt; see the notes after the results.", "values": {"mean_charges_e": {"Fe": 0.83, "Rh": 0.26, "Se": -0.48}, "charges_of_unlike_sites_e": {"Se1": -0.53, "Se2": -0.43}, "mean_basin_volumes_Å3": {"Fe": 11.3, "Rh": 15.1, "Se": 24.5}}, "structure": {"cell": {"a": 12.77, "b": 3.413, "c": 6.235, "beta": 89.66}, "sites": [["Fe", "4i", 0.2076, 0, 0.1423], ["Rh", "2a", 0, 0, 0], ["Se", "4i", 0.1641, 0, 0.7634], ["Se", "4i", 0.4278, 0, 0.74]], "relaxed_in": "r²SCAN+rVV10", "starting_structure": "a calculated one from the Alexandria database"}, "ground_state": {"method": "r²SCAN+rVV10", "program": "our DFT code", "energy_above_hull_meV_per_atom": 99, "magnetic_order": "antiferromagnetic"}, "notes_on_the_results": {"notes": ["The remaining notes are on the crystal's structure and ground state.", "In its magnetic order, a distortion strains the crystal by up to 1.0% and shifts atoms by up to 0.09 Å, which is averaged out in the structure that is given."]}, "run_times": {"this_property": ["Our DFT code, r²SCAN+rVV10 single point with Bader charges (14 atoms, 336 k-points, spin-polarised): 3.9 min on 16 vCPUs (Intel Xeon)."]}}